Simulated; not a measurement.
{"formula": "MnGa2SeS3", "space_group": "P1", "property": "piezoelectric response", "method": {"name": "r²SCAN, from the Berry phases and stresses of strained cells, the Born charges and the vibrations at Γ, at 0 K, with those charges from Berry phases, and with the electronic permittivity in HSE06, in its magnetic order", "program": "dft", "known_error": "In our tests of r²SCAN on three crystals like wurtzite, d₃₃ was 2 to 20% from the measured one, and a soft crystal's coefficients, or those whose electrons' and atoms' parts largely cancel, can be much further off; none of those tests was on a magnet."}, "notes": ["Perturbation theory here doesn't take r²SCAN with spin, so the electronic permittivity, on which k² and g rest in part, is HSE06's. In our tests HSE06's electronic permittivity was 5% below the measured one in MnO, and 7 to 25% below PBEsol+U's in four oxides.", "The coefficients are the independent ones of one domain, in Voigt's notation, with x along a and y in the plane of a and b. e is for a held strain, and d for a free crystal. Both change sign in the inverted crystal.", "The remaining notes are on the crystal's structure and ground state.", "r²SCAN can choose the wrong magnetic order, or give one to a crystal that really has none."], "caution": "Some of these results are doubtful; see the notes after them.", "structure": {"cell": {"a": 5.486, "b": 5.558, "c": 6.459, "alpha": 114.55, "beta": 114.6, "gamma": 90.58}, "sites": [["Mn", "1a", 0, 0, 0], ["Ga", "1a", 0.2323, 0.7448, 0.4866], ["Ga", "1a", 0.4854, 0.5056, 0.9913], ["Se", "1a", 0.6044, 0.1344, 0.7164], ["S", "1a", 0.1189, 0.6152, 0.7336], ["S", "1a", 0.3742, 0.3959, 0.2507], ["S", "1a", 0.8583, 0.8654, 0.2509]], "relaxed_in": "r²SCAN", "starting_structure": "a calculated one from the Open Quantum Materials Database"}, "values": {"largest_longitudinal_e_C_per_m2": 0.17, "largest_longitudinal_d_pC_per_N": 2.4, "largest_shear_d_pC_per_N": 6.5, "size_of_hydrostatic_d_pC_per_N": 0.3, "largest_longitudinal_g_mV_m_per_N": 33.3, "largest_thickness_coupling_k2_percent": 0.4, "largest_shear_thickness_coupling_k2_percent": 0.9, "largest_clamped_film_e31f_C_per_m2": 0.21, "largest_harvesting_figure_GPa": 0.54, "e_C_per_m2": {"e11": -0.02, "e12": 0.0, "e13": -0.01, "e14": 0.08, "e15": 0.01, "e16": 0.0, "e21": -0.01, "e22": -0.02, "e23": -0.01, "e24": 0.0, "e25": 0.08, "e26": -0.01, "e31": -0.01, "e32": 0.06, "e33": -0.01, "e34": 0.0, "e35": -0.03, "e36": 0.17}, "d_pC_per_N": {"d11": -0.5, "d12": 0.5, "d13": 0.0, "d14": 2.4, "d15": 0.3, "d16": 0.1, "d21": 0.0, "d22": -0.4, "d23": 0.2, "d24": -0.1, "d25": 2.2, "d26": -0.4, "d31": -0.9, "d32": 1.8, "d33": -0.7, "d34": 0.3, "d35": -1.0, "d36": 5.9}}, "ground_state": {"method": "r²SCAN", "program": "dft", "energy_above_hull_meV_per_atom": 3, "magnetic_order": "antiferromagnetic"}, "notes_on_the_results": {"notes": ["Elastic constants, with the atoms free and no field: C₁₁ = 60.8, C₁₂ = 28.9, C₁₃ = 36.6, C₂₂ = 61.9, C₂₃ = 36.6, C₃₃ = 65.0, C₄₄ = 35.3, C₅₅ = 35.5 and C₆₆ = 29.9 GPa, among others.", "The longitudinal e is largest in size along (x, y, z) = (−0.58, −0.58, 0.57), at +0.17 C/m². Of that, −0.64 comes from the electrons with the atoms held, and +0.81 from the atoms' shifts, to which the vibration at 321 cm⁻¹ (67% S and 29% Ga, by kinetic energy) gives +0.56.", "A plate's most nearly longitudinal thickness vibration has a coupling k² of up to 0.4%, with the plate's normal along (x, y, z) = (−0.59, −0.59, 0.56). Along it, the static permittivity with the cell held is 8.0, and the stiffness against stretching is 94 GPa. A shear thickness vibration's k² is up to 0.9%, with the normal along (x, y, z) = (0.06, −0.70, 0.71). Its motion is along (x, y, z) = (1.00, 0.01, −0.04), with an e of 0.14 C/m² in size and a stiffness at zero field of 31.6 GPa. The static permittivity along that normal is 8.3.", "In a film that its substrate holds in the plane, the transverse coefficient e₃₁,f, which is the charge on its faces for a stretch in the plane, is up to 0.21 C/m² in size, with the film's normal along (x, y, z) = (0.05, 0.00, 1.00). With that normal, e₃₁,f is +0.21 C/m² for a stretch along (x, y, z) = (0.64, 0.77, −0.03), against −0.14 for one across that. Of the +0.21, −0.56 comes from the electrons with the atoms held, and +0.77 from the atoms' shifts. The harvesting figure e₃₁,f²/ε is up to 0.54 GPa, with the normal along (x, y, z) = (0.04, 0.00, 1.00), where the film's relative permittivity is 8.8.", "In size, the largest longitudinal d is 2.4 pC/N, along (x, y, z) = (0.63, −0.44, 0.64). The largest voltage coefficient g of a plate with electrodes on its faces, which is d over the free crystal's permittivity, both along its normal, is 33.3 mV m/N, along (x, y, z) = (−0.55, −0.64, 0.53). The largest shear coefficient of any cut is 6.5 pC/N in size, with the field along (x, y, z) = (−0.01, 0.00, 1.00), and the shear in the plane normal to the field. The hydrostatic coefficient, which is the polarisation that an equal pressure on all sides gives, is 0.3 pC/N in size.", "The electrons' and the atoms' parts largely cancel, so e and the figures that follow from it are rough.", "For comparison, the crystal was relaxed again and calculated wholly in PBEsol, with a U of 3.9 eV on Mn. Its volume there is 1.4% smaller. Its gap on the k-mesh is then 2.22 eV. That gives a largest longitudinal e of 0.21 C/m² and d of 3.3 pC/N. That relaxation, and any run in PBEsol with phonons or Berry phases, count in this record's times, but not in its values.", "The remaining notes are on the crystal's structure and ground state.", "Without a U, the gap in r²SCAN of a compound with moments on an open d shell can be several times too narrow."]}, "run_times": {"this_property": ["r²SCAN finite-difference Γ-point phonons with their ground state (14 atoms, 60 k-points, spin-polarised): 12 min on 16 vCPUs (Intel Xeon).", "r²SCAN single point with Berry-phase polarisation, 56 runs (14 atoms, spin-polarised): from 13 s (60 k-points) to 34 s (90 k-points) on 16 vCPUs, summing to 22 min.", "HSE06 single point (14 atoms, 18 k-points, spin-polarised): 35 s on 16 vCPUs (AMD EPYC).", "HSE06 DFPT permittivity and Born charges with their ground state (14 atoms, 18 k-points, further k-points of its own for the field's response, spin-polarised): 10 min on 32 vCPUs (AMD EPYC).", "PBEsol+U single point (14 atoms, 32 k-points, spin-polarised): 17 s on 4 vCPUs (AMD EPYC).", "PBEsol+U single point (14 atoms, 140 k-points, spin-polarised): 20 s on 16 vCPUs (AMD EPYC).", "PBEsol+U relaxation (14 atoms, 32 k-points, spin-polarised, 6 steps): 18 s on 16 vCPUs (AMD EPYC).", "PBEsol+U single point with band energies, 2 runs (14 atoms, 140 k-points, spin-polarised): 20 s (bands at 14 k-points) and 34 s (bands at 100 k-points) on 16 vCPUs (AMD EPYC).", "PBEsol+U DFPT Γ-point phonons, permittivity and Born charges with their ground state (14 atoms, 60 k-points, further k-points of its own for the field's response, spin-polarised): 2.2 min on 16 vCPUs (AMD EPYC).", "PBEsol+U single point with Berry-phase polarisation, 10 runs (14 atoms, 60 k-points, spin-polarised): 10 to 14 s each on 16 vCPUs (AMD EPYC), summing to 2.1 min.", "PBEsol+U single point with Berry-phase polarisation, 3 runs (14 atoms, 60 k-points, spin-polarised): 25 to 27 s each on 4 vCPUs (AMD EPYC), summing to 78 s.", "Together these used 16 vCPU-hours."]}}